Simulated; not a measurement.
{"formula": "NaBaSeF", "space_group": "P4/nmm", "property": "Bader charges", "method": {"name": "r²SCAN+rVV10, with Bader's analysis of the density", "program": "our DFT code", "known_error": "In our tests on over 100 crystals, our DFT code's and VASP's mean charges of an element differed by 0.01 e in the median, and by about 0.3 e at most, in perchlorates, where our DFT code's match a calculation with all the electrons."}, "notes": ["A Bader charge is not an oxidation state: in a salt it's usually smaller, and in an alloy it also counts how the atoms share the space.", "Our own script averages the atoms' charges, and gives any maximum of the density on a bond between two like atoms of a non-metal or metalloid to those atoms.", "The remaining notes are on the crystal's structure and ground state.", "The gap in r²SCAN+rVV10 is typically 20 to 30% too narrow, by our tests."], "structure": {"origin_choice": 2, "cell": {"a": 4.418, "c": 9.77}, "sites": [["Na", "2a", 0.75, 0.25, 0], ["Ba", "2c", 0.25, 0.25, 0.3519], ["Se", "2c", 0.25, 0.25, 0.8133], ["F", "2b", 0.75, 0.25, 0.5]], "relaxed_in": "r²SCAN+rVV10", "starting_structure": "a calculated one, made by putting other elements into a structure from the Materials Project or the Crystallography Open Database and relaxing it with the learned potential PET-OMat"}, "values": {"mean_charges_e": {"Na": 0.8, "Ba": 1.6, "Se": -1.54, "F": -0.86}, "mean_basin_volumes_Å3": {"Na": 9.8, "Ba": 26.0, "Se": 44.6, "F": 15.0}}, "ground_state": {"method": "r²SCAN+rVV10", "program": "our DFT code", "energy_above_hull_meV_per_atom": 35, "magnetic_order": "none"}, "run_times": {"this_property": ["Our DFT code, r²SCAN+rVV10 single point with Bader charges (8 atoms, 196 k-points): 16 s on 4 vCPUs (Intel Xeon)."]}}